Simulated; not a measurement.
{"formula": "SrCa2(PO4)2", "space_group": "R-3m", "property": "elastic stiffness", "method": {"name": "r²SCAN, from the stresses under strains of about 1% with the atoms relaxed, at 0 K", "program": "dft", "known_error": "In our tests of r²SCAN on semiconductors and insulators without moments, the bulk modulus was typically 6% from the measured one (167 crystals), and the shear modulus 4%, mostly too high (57)."}, "notes": ["The constants are the independent ones, in Voigt's notation, with x along a and y in the plane of a and b.", "The first three moduli are a polycrystal's, as Hill's means of Reuss's and Voigt's bounds, and they give the sound speeds and the Debye temperature. The hydrostatic bulk modulus is a single crystal's, in the limit of zero pressure. The minimum conductivity is Cahill's estimate of what vibrations alone would carry in the same solid fully disordered, at high temperature, and isn't the crystal's.", "An elastically stable crystal can still have unstable vibrations.", "The remaining notes are on the crystal's structure and ground state.", "The gap in r²SCAN is typically 20 to 30% too narrow, by our tests."], "values": {"bulk_modulus_GPa": 106, "shear_modulus_GPa": 45.7, "young_modulus_GPa": 120, "poisson_ratio": 0.31, "elastically_stable": true, "elastic_constants_GPa": {"C11": 168, "C12": 71.2, "C13": 64.7, "C33": 227, "C44": 36.6, "C14": -10.5}, "density_g_per_cm3": 3.88, "hydrostatic_bulk_modulus_GPa": 106, "bulk_modulus_bounds_GPa": [106, 107], "shear_modulus_bounds_GPa": [43.0, 48.4], "universal_anisotropy_index": 0.65, "bulk_over_shear_modulus": 2.33, "young_moduli_along_x_y_z_GPa": [125, 125, 192], "linear_compressibilities_along_x_y_z_per_TPa": [3.54, 3.54, 2.39], "longitudinal_sound_speed_km_per_s": 6.57, "transverse_sound_speed_km_per_s": 3.43, "mean_sound_speed_km_per_s": 3.84, "debye_temperature_K": 503, "minimum_lattice_thermal_conductivity_W_per_m_K": 1.4}, "structure": {"cell": {"a": 5.281, "c": 19.035}, "sites": [["Sr", "3a", 0, 0, 0], ["Ca", "6c", 0, 0, 0.2051], ["P", "6c", 0, 0, 0.408], ["O", "6c", 0, 0, 0.3272], ["O", "18h", 0.1587, 0.8413, 0.5643]], "relaxed_in": "r²SCAN", "starting_structure": "a calculated one, made by putting other elements into a structure from the Materials Project or the Crystallography Open Database and relaxing it with the learned potential PET-OMat"}, "ground_state": {"method": "r²SCAN", "program": "dft", "energy_above_hull_meV_per_atom": 21, "magnetic_order": "none"}, "run_times": {"this_property": ["r²SCAN relaxation in a fixed cell for the elastic constants, 5 runs (13 atoms, 196 k-points): from 8 s (2 steps) to 27 s (5 steps) on 4 vCPUs, summing to 92 s."]}}